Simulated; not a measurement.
{"formula": "Ti5Sb3", "space_group": "P6_3/mcm", "property": "Mössbauer parameters", "of": {"nucleus": "121Sb"}, "method": {"name": "r²SCAN", "program": "dft", "known_error": "In our tests its isomer shifts missed 16 measured ones by 0.5 mm/s on average, and its quadrupole couplings missed 83 measured ones of various elements, three of them Sb's, by 10% in the median."}, "notes": ["The parameters are for atoms at rest. Velocities are for the γ ray of 37.13 keV. The coupling is eQVzz, for the ground level's tabulated quadrupole moment Q of −543 mb (Stone, IAEA, INDC(NDS)-0833, 2021).", "The hyperfine field rests on the calculated magnetic order, leaves out its orbital and dipolar parts, and isn't given as a value. At Sb in Pd₂MnSb it was 15% too large (Phys. Rev. C 13, OSTI 7362589).", "The isomer shift is against InSb, from the density at the nucleus by a straight line that is fitted to the measured shifts of 16 sites. In our tests that line put InSb itself at +0.47 mm/s, and not at zero. How well it ranks similar crystals hasn't been tested.", "Spin–orbit coupling is left out, which can move the gradients at and beside Sb. In our tests it moved some heavy elements' by next to nothing, and Bi's in Bi₂Se₃ by over half.", "The gradients are those of the magnetic state, whose order, uneven filling of the orbitals or slight distortion can give a site a gradient or an asymmetry that the structure's symmetry forbids.", "The remaining notes are on the crystal's structure and ground state.", "r²SCAN can give a metal moments that are too large, or that the real one lacks, and can choose the wrong order."], "values": {"sites": {"Sb": {"isomer_shift_mm_per_s": 2.15, "quadrupole_coupling_mm_per_s": -3.75, "Vzz_1e21_V_per_m2": 8.56, "asymmetry": 0.68, "Vzz_axis": "along c", "contact_hyperfine_field_T": null}}}, "structure": {"cell": {"a": 8.042, "c": 5.425}, "sites": [["Ti", "4d", "1/3", "2/3", 0], ["Ti", "6g", 0.2572, 0, 0.25], ["Sb", "6g", 0.6164, 0, 0.25]], "relaxed_in": "r²SCAN", "starting_structure": "a guess, made by putting other elements into another crystal's structure, and relaxing or resizing it with learned potentials"}, "ground_state": {"method": "r²SCAN", "program": "dft", "energy_above_hull_meV_per_atom": 18, "magnetic_order": "ferromagnetic"}, "notes_on_the_results": {"notes": ["At Sb the calculation gives a contact hyperfine field of −8.8 T, counted as positive along the crystal's net spin moment.", "By Löwdin's projections, Sb's valence shell holds 1.52 s and 3.85 p electrons, of which the p orbital along the axis of Vzz holds 1.24 electrons, and the two across it 1.31 each on average. These counts move charge from anions to cations, so they compare only between sites with like neighbours, and to about 0.03 electron. In our tests an imbalance of under 0.2 electron followed the gradient poorly. In a few test crystals an s electron was worth about −19 mm/s of shift, and a p electron +1.", "The remaining notes are on the crystal's structure and ground state.", "The crystal lies 18 meV per atom above another structure of this formula, a measured one (COD 1527140) in space group Pnma."]}, "run_times": {"this_property": ["r²SCAN single point with electric field gradients, 2 runs (16 atoms, spin-polarised): 24 s (324 k-points) and 38 s (768 k-points) on 16 vCPUs (Intel Xeon).", "r²SCAN single point (16 atoms, 324 k-points, spin-polarised): 32 s on 16 vCPUs (Intel Xeon).", "Together these used 25 vCPU-minutes."]}}